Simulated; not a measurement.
{"formula": "C", "space_group": "Fd-3m", "property": "a dopant's or impurity's charge states, levels and formation energy", "of": {"defect": "interstitial Na"}, "series": ["Guests between the atoms in C (Fd-3m)", "Na between the atoms in different crystals"], "results": {"r²SCAN": {"method": {"name": "r²SCAN supercell at one k-point, searched from several starting structures in PBEsol, corrected for its size, and set against HSE06's band edges, with the energies of the states that are stable or nearly so from a larger supercell of 280 atoms", "program": "VASP 6.6.1 for the supercells and the alignment of the band edges, and our DFT code for the host's permittivities, gap in HSE06 and competing phases, with our own scripts for the search, the relaxations and the size correction", "known_error": "As it's run here, against 10 measured levels of interstitials (all in Si or Ge), this method was 0.08 eV off on average, or 7% of the gap (18% at worst), where guessing mid-gap is 27% off. Any that it didn't find in the gap (2) count as at its edge. That passed our mark. The tests of the method as it's run here weren't blind: the calculation, and our rules for which values count, were refined after results on those cases had been seen, though nothing was fitted to them. Formation energies were checked only for 8 interstitial 3d metals in Si, and were 0.43 eV (16%) from measured ones on average, and mostly too low.", "formation_energies": "They are VASP's, all lowered by 0.15 eV, which is our DFT code's difference from it on single points at a charge of +1, each with its own elements. That is because VASP's PAW files here are lighter."}, "values": {"host_band_gap_in_HSE06_eV": 5.3, "further_charges_may_be_stable": true, "transition_levels": [{"charges": "+1/0", "above_valence_band_eV": 3.81, "below_conduction_band_eV": 1.49}], "formation_energy_with_fermi_level_at_valence_band_top_eV": {"+1": 14.68, "0": 18.49}, "formation_energy_with_fermi_level_in_mid_gap_eV": 17.33, "growth_for_these_energies": {"favours_the_defect": "most", "chemical_potentials_from_elements_at_0_K_eV": {"Na": 0.0}, "in_equilibrium_with": ["elemental Na"]}, "unpaired_electrons": {"+1": 0, "0": 1}, "capture_of_a_carrier": {"charge_before": 0, "captures": "hole", "zero_phonon_line_eV": 3.81, "relaxation_energy_eV": 1.16, "mean_phonon_energy_meV": 61, "huang_rhys_factor": 19.0, "classical_barrier_to_nonradiative_capture_eV": 1.52, "emission_peak_if_radiative_eV": 2.65, "emission_width_at_300_K_eV": 0.69}}, "bader_charges": {"method": "Bader's partition of r²SCAN's density in our DFT code, on VASP's structures and spins, in units of e. They are usually much smaller than formal charges.", "by_the_cell's_charge": {"+1": {"guest": 0.74, "nearest_neighbours": [{"element": "C", "count": 10, "mean_charge": -0.1, "in_the_perfect_crystal": 0.0}]}, "0": {"guest": 0.74, "nearest_neighbours": [{"element": "C", "count": 10, "mean_charge": -0.11, "in_the_perfect_crystal": 0.0}]}, "−1": {"guest": 0.74, "nearest_neighbours": [{"element": "C", "count": 10, "mean_charge": -0.12, "in_the_perfect_crystal": 0.0}]}}}, "second_code": {"method": "Our DFT code repeated the stable states in r²SCAN as single points on VASP's structures and spins, with its own PAW files and its own energies of the elements. It then searched each for a lower electronic state, with the spin free and the atoms held. The structures, the band edges, any change in a larger supercell and any hydrogen-like estimate are taken from the first calculation, so those aren't checked.", "levels_above_valence_band": {"(+1/0)": {"VASP_eV": 3.81, "dft_eV": 3.84, "difference_as_percent_of_the_gap": 0.6}}, "formation_energy_from_the_elements_in_mid_gap": {"VASP_eV": 17.48, "dft_eV": 17.33, "difference_as_percent": -0.9}, "search_by_charge": {"+1": "It found no state more than 0.05 eV lower.", "0": "It found no state more than 0.05 eV lower.", "−1": "It found no state more than 0.05 eV lower."}}, "g0w0": {"method": "Our DFT code ran G₀W₀ from r²SCAN, without spin–orbit coupling, on the host's own cell, with a k-mesh of 6×6×6, and on the defect's closed shells, with the supercell's 128 sites and one k-point. A closed shell's quasiparticle gives the level with the atoms held, and our own code corrects that for the cell's size, taking its charge as a point. VASP's energy of the relaxation that follows is added where an electron leaves, and subtracted where one arrives. A level that takes several electrons at once is the mean of its steps. These levels weren't converged in the cell's size or checked against measurements, and a d or f level can depend strongly on the functional from which G₀W₀ starts.", "host's_gap_eV": 5.78, "levels": {"(+1/0)": {"r²SCAN's_level_as_percent_of_HSE06's_gap": 72, "G₀W₀'s_level_above_its_valence_band_eV": 4.31, "as_percent_of_its_gap": 75, "steps": [{"from_charge": 1, "to_charge": 0, "G₀W₀'s_level_with_the_atoms_held_eV": 5.28, "r²SCAN's_relaxation_energy_eV": 0.82, "change_in_a_larger_supercell_eV": -0.16}]}}}}, "HSE06": {"method": {"name": "HSE06 supercell at one k-point, with the atoms relaxed from where r²SCAN left them after a search in PBEsol, and corrected for its size, with r²SCAN's changes of energy in a larger supercell of 280 atoms", "program": "Our DFT code, after the semilocal runs in VASP 6.6.1, with our own scripts for the search, the relaxations and the size correction", "known_error": "As it's run here, against 9 measured levels of interstitials (all in Si or Ge), this method was 0.13 eV off on average, or 12% of the gap (28% at worst), where guessing mid-gap is 26% off. Any that it didn't find in the gap (2) count as at its edge. That missed our pass mark, since it lacked over a fifth of the levels. It gave no value for 1 more. The tests of the method as it's run here weren't blind: the calculation, and our rules for which values count, were refined after results on those cases had been seen, though nothing was fitted to them."}, "values": {"host_band_gap_eV": 5.3, "stable_charges": [1, 0], "further_charges_may_be_stable": true, "transition_levels": [{"charges": "+1/0", "above_valence_band_eV": 3.9, "below_conduction_band_eV": 1.4}], "capture_of_a_carrier": {"charge_before": 0, "captures": "hole", "zero_phonon_line_eV": 3.9, "relaxation_energy_eV": 1.29, "mean_phonon_energy_meV": 58, "huang_rhys_factor": 22.1, "classical_barrier_to_nonradiative_capture_eV": 1.32, "emission_peak_if_radiative_eV": 2.61, "emission_width_at_300_K_eV": 0.72}}}, "DD-RSH-CAM": {"method": {"name": "DD-RSH-CAM supercell at one k-point, with the atoms relaxed from where r²SCAN left them after a search in PBEsol, and corrected for its size, with r²SCAN's changes of energy in a larger supercell of 280 atoms", "program": "Our DFT code, after the semilocal runs in VASP 6.6.1, with our own scripts for the search, the relaxations and the size correction", "known_error": "As it's run here, against 9 measured levels of interstitials (all in Si or Ge), this method was 0.23 eV off on average, or 20% of the gap (54% at worst), and mostly too high, where guessing mid-gap is 26% off. Any that it didn't find in the gap (2) count as at its edge. That missed our pass mark, since it lacked over a fifth of the levels. It gave no value for 1 more. The tests of the method as it's run here weren't blind: the calculation, and our rules for which values count, were refined after results on those cases had been seen, though nothing was fitted to them."}, "values": {"host_band_gap_eV": 5.56, "stable_charges": [1, 0], "further_charges_may_be_stable": true, "transition_levels": [{"charges": "+1/0", "above_valence_band_eV": 4.09, "below_conduction_band_eV": 1.47}], "capture_of_a_carrier": {"charge_before": 0, "captures": "hole", "zero_phonon_line_eV": 4.09, "relaxation_energy_eV": 1.29, "mean_phonon_energy_meV": 59, "huang_rhys_factor": 21.7, "classical_barrier_to_nonradiative_capture_eV": 1.53, "emission_peak_if_radiative_eV": 2.81, "emission_width_at_300_K_eV": 0.72}}}}, "formation_energy_from_the_elements_in_mid_gap": {"about": "The guest comes from its element at 0 K, and any atom that it replaces returns to its own, so no compound limits their chemical potentials. The Fermi level is in the middle of HSE06's gap, and each method has its own lowest charge there. The elements have r²SCAN's structures and magnetic orders in each method, but for weak moments and moves worth under 0.05 eV, and any change that r²SCAN found in a larger supercell is added in each. Unless it's noted otherwise, the r²SCAN and rev-vdW-DF2 values are VASP's, shifted by our DFT code's difference from it on single points in r²SCAN. The HSE06 value comes from the same code and supercells as its levels, with no dispersion forces. The rev-vdW-DF2 value comes from single points in VASP on r²SCAN's structures and spins, at each charge within 0.5 eV of the lowest in r²SCAN. HSE06's and rev-vdW-DF2's formation energies haven't been checked against measurements.", "r²SCAN": {"program": "VASP, shifted towards our DFT code", "charge": 1, "energy_eV": 17.33}, "HSE06": {"program": "our DFT code", "charge": 1, "energy_eV": 17.54, "by_charge_with_fermi_level_at_valence_band_top_eV": {"+1": 14.89, "0": 18.79}}, "rev-vdW-DF2": {"program": "VASP, shifted towards our DFT code", "charge": 1, "energy_eV": 17.28}, "agreement": {"on_the_sign": "they agree", "spread_eV": 0.26, "spread_as_percent_of_the_mean_size": 1}}, "explaining_quantities": {"about": "These are for the first supercell, and the charges that came out stable, except those whose energy is only an estimate. Each functional relaxes from the last one's structure, and stops once it's predicted to gain under 8 meV more (16 in r²SCAN, after its first step), so distances may be a few hundredths of an Å off its own minimum, or still the last one's. One k-point can split bonds that should be equal, by as much as 6% for a soft centre in a narrow gap, and so a splitting of that size doesn't show a real distortion. A guest's move off its site may be false too. Orbitals are Kohn–Sham ones at the supercell's one k-point, which misses the band edges, and count from that functional's own valence-band top with no correction for the cell's charge, so they aren't transition levels. The nearest atoms needn't all be bonded.", "host_band_edges_on_r²SCAN's_structure_with_the_mean_potentials_aligned": {"r²SCAN": {"valence_band_top_eV": 0.0, "conduction_band_bottom_eV": 4.33}, "HSE06": {"valence_band_top_eV": -0.6, "conduction_band_bottom_eV": 4.7}}, "host_static_permittivity_in_r²SCAN_principal_values": [5.8, 5.8, 5.8], "r²SCAN": {"moments_and_shares": "within VASP's atomic spheres", "by_charge": {"+1": {"nearest_atoms_Å": {"C": [1.72, 1.72, 1.72, 1.72, 1.91, 1.91, 1.91, 1.91, 1.91, 1.91]}, "largest_move_of_a_host_atom_Å": 0.18, "the_cell's_moment_μB": 0, "highest_filled_orbital": {"eV": -0.35, "percent_on_the_guest": 0}, "lowest_empty_orbital": {"eV": 4.42, "percent_on_the_guest": 0}}, "0": {"nearest_atoms_Å": {"C": [1.72, 1.72, 1.77, 1.77, 1.86, 1.91, 1.91, 1.92, 1.92, 2.02]}, "largest_move_of_a_host_atom_Å": 0.38, "the_cell's_moment_μB": 1, "moment_on_the_guest_μB": 0.0, "highest_filled_orbital": {"eV": 2.82, "percent_on_the_guest": 1}, "lowest_empty_orbital": {"eV": 4.1, "percent_on_the_guest": 1}}}}, "HSE06": {"moments_and_shares": "Hirshfeld's and Voronoi's, in our DFT code", "by_charge": {"+1": {"nearest_atoms_Å": {"C": [1.72, 1.72, 1.72, 1.72, 1.9, 1.9, 1.9, 1.9, 1.9, 1.9]}, "largest_move_of_a_host_atom_Å": 0.18, "the_cell's_moment_μB": 0, "highest_filled_orbital": {"eV": -0.38, "percent_on_the_guest": 0}, "lowest_empty_orbital": {"eV": 5.45, "percent_on_the_guest": 1}}, "0": {"nearest_atoms_Å": {"C": [1.72, 1.73, 1.77, 1.77, 1.86, 1.91, 1.91, 1.92, 1.92, 2.02]}, "largest_move_of_a_host_atom_Å": 0.39, "the_cell's_moment_μB": 1, "moment_on_the_guest_μB": 0.03, "highest_filled_orbital": {"eV": 2.96, "percent_on_the_guest": 2}, "lowest_empty_orbital": {"eV": 4.99, "percent_on_the_guest": 2}}}}, "DD-RSH-CAM": {"moments_and_shares": "Hirshfeld's and Voronoi's, in our DFT code", "by_charge": {"+1": {"nearest_atoms_Å": {"C": [1.72, 1.72, 1.72, 1.72, 1.9, 1.9, 1.9, 1.9, 1.9, 1.9]}, "largest_move_of_a_host_atom_Å": 0.18, "the_cell's_moment_μB": 0, "highest_filled_orbital": {"eV": -0.4, "percent_on_the_guest": 0}, "lowest_empty_orbital": {"eV": 5.76, "percent_on_the_guest": 1}}, "0": {"nearest_atoms_Å": {"C": [1.72, 1.73, 1.76, 1.77, 1.86, 1.91, 1.91, 1.92, 1.92, 2.01]}, "largest_move_of_a_host_atom_Å": 0.39, "the_cell's_moment_μB": 1, "moment_on_the_guest_μB": 0.03, "highest_filled_orbital": {"eV": 2.94, "percent_on_the_guest": 2}, "lowest_empty_orbital": {"eV": 5.36, "percent_on_the_guest": 2}}}}}, "structure": {"host": {"relaxed_in": "r²SCAN", "relaxed_by": "our DFT code", "origin_choice": 2, "cell": {"a": 3.56}, "sites": [["C", "8a", 0.125, 0.125, 0.125]], "starting_structure": "a measured one from the Crystallography Open Database"}, "defect_in_r²SCAN": {"supercell_vectors_Å": [[7.119, -7.119, 0.0], [7.119, 0.0, 7.119], [0.0, -7.119, 7.119]], "the_16_nearest_atoms_from_the_guest_by_charge_Å": {"+1": [["C", -1.0, -0.99, -0.99], ["C", -1.0, 0.99, 0.99], ["C", 0.99, -0.99, 0.99], ["C", 0.99, 0.99, -1.0], ["C", 0.0, 1.91, 0.0], ["C", 0.0, 0.0, 1.91], ["C", 1.91, 0.0, 0.0], ["C", 0.0, -1.91, 0.0], ["C", 0.0, 0.0, -1.91], ["C", -1.91, 0.0, 0.0], ["C", 2.7, 0.9, 0.9], ["C", 2.7, -0.9, -0.9], ["C", 0.89, -2.7, -0.9], ["C", 0.89, 0.9, 2.7], ["C", 0.89, 2.7, 0.9], ["C", 0.89, -0.9, -2.71]], "0": [["C", 1.04, -1.04, 0.88], ["C", -1.13, 1.13, 0.63], ["C", -0.94, -0.97, -1.14], ["C", 0.97, 0.95, -1.14], ["C", 0.19, -0.19, 1.84], ["C", -1.9, 0.05, -0.19], ["C", -0.04, 1.9, -0.19], ["C", 0.03, -1.92, -0.15], ["C", 1.92, -0.03, -0.16], ["C", 0.02, -0.01, -2.02], ["C", -0.84, -0.94, 2.54], ["C", 0.94, 0.84, 2.55], ["C", -2.67, -0.89, 0.73], ["C", 0.89, 2.67, 0.73], ["C", -0.87, -2.72, 0.73], ["C", 2.72, 0.88, 0.73]], "-1, not settled": [["C", 0.85, -1.07, -1.06], ["C", 0.5, 1.17, 1.18], ["C", -1.19, 0.92, -0.98], ["C", -1.19, -0.98, 0.92], ["C", 1.81, -0.27, -0.26], ["C", -0.26, 1.89, 0.06], ["C", -0.25, 0.06, 1.89], ["C", -0.22, -0.05, -1.91], ["C", -0.22, -1.92, -0.05], ["C", -2.06, -0.03, -0.03], ["C", 2.48, 0.81, -0.95], ["C", 2.48, -0.96, 0.82], ["C", 0.66, 2.65, -0.9], ["C", 0.66, -0.9, 2.65], ["C", 1.54, 1.73, -1.79], ["C", 0.67, 0.85, -2.72]]}}}, "notes": {"on all the methods": ["Charges from +1 to −3 were calculated, in a supercell of 128 atoms whose images lie 10.1 Å apart. There, at one mean-value k-point, away from Γ, VASP relaxed 100 defect structures with PBEsol, and then, with r²SCAN, the best at each charge that the defect held. A relaxation stops, often at its first step in the second functional, once it is predicted to gain under 4 meV more in the first or 8 meV in the second (16 after its first step), and that gain is counted. One that runs out of steps may have up to 50 meV left. The size correction (after Kumagai and Oba) uses a static permittivity of 5.8. Of the structures in PBEsol, 80 began from random places, at charges of +1, 0, −1 and −2. An earlier best structure at each such charge was also relaxed further in PBEsol, towards a tolerance of 0.2 meV. Where PBEsol left other forms near the best there, the lowest few were relaxed in r²SCAN too. Last, two in PBEsol began from the best structure of a nearby charge. That stage, with its finds carried to nearby charges, lowered the first supercell's own state by 0.07 eV at −1, 0.17 eV at −2 and 0.27 eV at −3.", "At a charge of −1 the defect has more electrons than its kind usually holds. The extra electrons may be trapped on the host's atoms beside it, and no run shows whether they would be lower if trapped far away.", "Only its likeliest places and some random ones were calculated, so a lower one may have been missed.", "A guest that takes a host atom's site, and leaves that atom between the others, can count as this defect too, but the search often misses such forms. The values aren't compared with those of the two as separate defects, which may cost less.", "Only the nearest neighbours are listed, so longer bonds may be left out.", "Every value leaves out spin–orbit coupling, which in r²SCAN hardly changes the host's gap.", "The host was relaxed with its symmetry kept. On a coarser k-mesh that both codes took, VASP's gap with the supercell's PAW files differs from our DFT code's in HSE06 by −0.018 eV (−0.3%), and in DD-RSH-CAM by −0.009 eV (−0.2%).", "DD-RSH-CAM's share of exact exchange comes from the electronic permittivity in r²SCAN, and wasn't made self-consistent. Fitted to the screening in the random-phase approximation on r²SCAN's bands, its inverse range is 1.68 Å⁻¹.", "The search can still miss a lower structure. In 91 settled defects of a random sample, twelve further random starting structures at each charge that they held lowered the least energy at some Fermi level by over 0.1 eV in 11, in r²SCAN's first supercell. The median of those falls was 0.4 eV (17% of the gap), and the largest 1.9 eV. Counting unstable charges too, 27 of 424 states fell by over 0.1 eV. This record's search had one more round than was tested there, and how often that still misses a structure wasn't measured.", "At a charge of −1, −2 and −3, the search's last stage replaced its earlier state, for a gain of under 0.5 eV. That earlier state could still be the lower in a larger supercell or a hybrid.", "To scale any error here, 0.1 eV is 1.9% of this crystal's gap in HSE06. The tests and other runs of ours that the methods' notes cite mostly used earlier builds of the programs."], "on r²SCAN": ["Aligned by the mean electrostatic potential, HSE06's valence-band top lies 0.60 eV below r²SCAN's, and its conduction-band bottom 0.38 eV above r²SCAN's, whose gap is 4.33 eV with the supercell's settings. Unless it is said below, a deep level stays put while those edges move, so its depth changes by that edge's shift.", "With r²SCAN, VASP also relaxed the states that are stable or nearly so in a larger supercell, of 280 atoms whose images lie 12.8 Å apart, and corrected them likewise. That changed their energies by −0.15 eV at +1, −0.30 eV at 0, −0.47 eV at −1 and −0.49 eV at −2. The results include those changes, while the structures and the relaxation that follows a capture are the first cell's. Any other charge takes the change of the nearest one that was repeated. Counting from the valence-band top, the first cell alone gave (+1/0) at 3.96 eV; (0/−1) at 4.63 eV. Not all of that is settled. A still larger cell might move (+1/0), (0/−1) and the formation energy by up to as much again, either way.", "At a charge of 0, with one unpaired electron and 70% of the atoms' spin on two C, it has 10 C at 1.72 to 2.02 Å.", "At a charge of −3 it or the atoms near it can rearrange, but the best such structure that was found misses being stable by 0.71 eV where it comes nearest: it has 8 C at 1.84 to 2.16 Å, and one C atom has moved 1.3 Å away from it.", "At a charge of 0 the defect can capture a hole from the valence-band top, which frees 3.81 eV. The atoms then move, by 1.8 amu^½ Å in mass-weighted distance, and give 1.16 eV to phonons, so the emission peaks at 2.65 eV. By the forces that set off that motion, the phonons' mean energy is 61 meV, and so the Huang–Rhys factor is 19. That makes the band 0.62 eV wide at half its height in the cold, and 0.69 eV at 300 K. The two states' parabolas cross 1.5 eV up, which is the classical barrier to capture without light. Any error in HSE06's gap passes into these energies. Stiff modes rule the phonons' mean energy, so the Huang–Rhys factor is a lower bound. In our tests of an earlier version of this method in GaN, emission peaks were 0.15 to 0.9 eV too low, or 4 to 26% of its gap.", "A charge more negative than 0 would be unusual for this defect, and isn't counted. Whether a charge more negative than 0 is stable isn't known, since that turns on an energy that this method can't give.", "These numbers aren't settled, and are only for information. With the Fermi level at the valence-band top, the formation energy came out at 22.95 eV at a charge of −1, 28.34 eV at −2 and 34.26 eV at −3. Counted from the valence-band top, the runs put the level (0/−1) at 4.46 eV.", "HSE06 often makes so wide a gap too narrow, by a few tenths of an eV or, in the widest, by over 2 eV, so levels may lie further from one edge or both than is given, and one just inside the true gap may be missed. The edges' error also passes into the formation energies of charged states, and of those with a shallow or localised carrier.", "The chemical potentials rest on energies at 0 K in r²SCAN, by our DFT code, of the elements, the host and any competing phases, each relaxed within its symmetry and searched for lower magnetic states in small cells. Those phases were picked from lists of known and predicted crystals by earlier calculations and learned potentials' estimates, so one may have been missed. Unmeasured cells that seem to be only the host with a little of the guest weren't counted.", "By these energies, which may misrank them, this crystal lies at least 115 meV per atom above another form of its formula. Competing phases that are at least four fifths that formula were raised by as much for that part of their atoms, or that difference would count many times over."], "on HSE06": ["Our DFT code then relaxed the perfect cell and five of the defect's structures in HSE06, on the same lattice. The perfect cell's atoms hardly moved. The valence-band top is the perfect cell's highest level, moved by HSE06's step from its k-point to the true top, and the gap of 5.3 eV is HSE06's by our DFT code.", "The study in r²SCAN has these doubts. A charge more negative than 0 would be unusual for this defect, and isn't counted. Whether a charge more negative than 0 is stable isn't known, since that turns on an energy that this method can't give. The hybrid started only from its structures, so a level beside a charge of −1 isn't settled here either.", "At each structure's end our DFT code searched for a lower electronic state, with the net spin free. The atoms were held in that search, so it can miss a state that is lower only once they have moved. For the states that count it found none more than 0.03 eV lower.", "With r²SCAN, VASP also relaxed the states that are stable or nearly so in a larger supercell, of 280 atoms whose images lie 12.8 Å apart, and corrected them likewise. That changed their energies by −0.15 eV at +1, −0.30 eV at 0, −0.47 eV at −1 and −0.49 eV at −2. HSE06 wasn't run in that cell, and its energies at those charges are given the same changes. A still larger cell might move a level by up to as much again, either way. Any other charge takes the change of the nearest one that was repeated.", "As the Fermi level rises through the gap, the defect's charge seems to go from +1 to 0, then −1. (+1/0) lies 3.90 eV above the valence-band top and 1.40 eV below the conduction-band bottom. (0/−1) isn't settled, and came out 4.43 eV above the valence-band top and 0.87 eV below the conduction-band bottom.", "Counting from the valence-band top, the study from r²SCAN's energies, in the same gap, has (+1/0) at 3.81 eV; (0/−1) at 4.47 eV. Not all of that study's levels are settled.", "At a charge of +1, it has 10 C at 1.72 to 1.90 Å. At a charge of 0, with one unpaired electron and 59% of the atoms' spin on two C, it has 10 C at 1.72 to 2.02 Å.", "The defect's own relaxation in HSE06 gained 0.02 eV at +1, 0.02 eV at 0, 0.02 eV at −1, 0.03 eV at −2 and 0.03 eV at −3.", "At a charge of 0 the defect can capture a hole from the valence-band top, which frees 3.90 eV. The atoms then move, by 1.8 amu^½ Å in mass-weighted distance, and give 1.29 eV to phonons, so the emission peaks at 2.61 eV. By the forces that set off that motion, the phonons' mean energy is 58 meV, and so the Huang–Rhys factor is 22. That makes the band 0.65 eV wide at half its height in the cold, and 0.72 eV at 300 K. The two states' parabolas cross 1.3 eV up, which is the classical barrier to capture without light. Any error in HSE06's gap passes into these energies. Stiff modes rule the phonons' mean energy, so the Huang–Rhys factor is a lower bound. This hybrid's light, as it's calculated here, wasn't checked against measurement.", "HSE06 often makes so wide a gap too narrow, by a few tenths of an eV or, in the widest, by over 2 eV, so levels may lie further from one edge or both than is given, and one just inside the true gap may be missed."], "on DD-RSH-CAM": ["Our DFT code then relaxed the perfect cell and five of the defect's structures in DD-RSH-CAM, on the same lattice. The perfect cell's atoms hardly moved. The valence-band top is the perfect cell's highest level, moved by DD-RSH-CAM's step from its k-point to the true top, and the gap of 5.6 eV is DD-RSH-CAM's by our DFT code. DD-RSH-CAM's share of exact exchange falls from 100% at short range to 17% at long range, which is the inverse of the crystal's electronic permittivity, and is half way between at 0.3 Å.", "The study in r²SCAN has these doubts. A charge more negative than 0 would be unusual for this defect, and isn't counted. Whether a charge more negative than 0 is stable isn't known, since that turns on an energy that this method can't give. The hybrid started only from its structures, so a level beside a charge of −1 isn't settled here either.", "At each structure's end our DFT code searched for a lower electronic state, with the net spin free. The atoms were held in that search, so it can miss a state that is lower only once they have moved. For the states that count it found none more than 0.03 eV lower.", "With r²SCAN, VASP also relaxed the states that are stable or nearly so in a larger supercell, of 280 atoms whose images lie 12.8 Å apart, and corrected them likewise. That changed their energies by −0.15 eV at +1, −0.30 eV at 0, −0.47 eV at −1 and −0.49 eV at −2. DD-RSH-CAM wasn't run in that cell, and its energies at those charges are given the same changes. A still larger cell might move a level by up to as much again, either way. Any other charge takes the change of the nearest one that was repeated.", "As the Fermi level rises through the gap, the defect's charge seems to go from +1 to 0, then −1. (+1/0) lies 4.09 eV above the valence-band top and 1.47 eV below the conduction-band bottom. (0/−1) isn't settled, and came out 4.61 eV above the valence-band top and 0.95 eV below the conduction-band bottom.", "Counting from the valence-band top, the study from r²SCAN's energies, in HSE06's gap of 5.3 eV, has (+1/0) at 3.81 eV; (0/−1) at 4.47 eV. That puts (+1/0) 1.49 eV and (0/−1) 0.83 eV below HSE06's conduction-band bottom. Not all of that study's levels are settled.", "At a charge of +1, it has 10 C at 1.72 to 1.90 Å. At a charge of 0, with one unpaired electron and 59% of the atoms' spin on two C, it has 10 C at 1.72 to 2.01 Å.", "The defect's own relaxation in DD-RSH-CAM gained 0.01 eV at +1, 0.01 eV at 0, 0.01 eV at −1, 0.02 eV at −2 and 0.03 eV at −3.", "At a charge of 0 the defect can capture a hole from the valence-band top, which frees 4.09 eV. The atoms then move, by 1.8 amu^½ Å in mass-weighted distance, and give 1.29 eV to phonons, so the emission peaks at 2.81 eV. By the forces that set off that motion, the phonons' mean energy is 59 meV, and so the Huang–Rhys factor is 22. That makes the band 0.65 eV wide at half its height in the cold, and 0.72 eV at 300 K. The two states' parabolas cross 1.5 eV up, which is the classical barrier to capture without light. Any error in DD-RSH-CAM's gap passes into these energies. Stiff modes rule the phonons' mean energy, so the Huang–Rhys factor is a lower bound. This hybrid's light, as it's calculated here, wasn't checked against measurement."]}, "run_times": ["HSE06 single point, with a search for lower states, in our DFT code, 2 runs (128 to 129 atoms): 12 to 14 s each on one H200.", "HSE06 relaxation, with a search for lower states, in our DFT code, 4 runs (128 to 129 atoms): 9 to 17 s each on one H200.", "HSE06 band edges of the host in our DFT code (2 atoms): 4 s on 16 vCPUs (AMD EPYC).", "HSE06 relaxation, with a search for lower states, in our DFT code, 2 runs (129 atoms): 389 to 765 s each on 8 vCPUs (Intel Xeon).", "DD-RSH-CAM single point, with a search for lower states, in our DFT code, 2 runs (128 to 129 atoms): 9 to 24 s each on one H200.", "DD-RSH-CAM relaxation, with a search for lower states, in our DFT code, 4 runs (128 to 129 atoms): 17 to 31 s each on one H200.", "DD-RSH-CAM band edges of the host in our DFT code (2 atoms): 6 s on 16 vCPUs (AMD EPYC).", "DD-RSH-CAM relaxation, with a search for lower states, in our DFT code, 2 runs (129 atoms): 919 to 2,312 s each on 8 vCPUs (Intel Xeon).", "HSE06 single point of a reference in our DFT code (1 atoms): 16 s on 8 vCPUs (AMD EPYC).", "r²SCAN single point, with a search for lower states, in our DFT code, 4 runs (128 to 129 atoms): 31 to 60 s each on 8 vCPUs (AMD EPYC, Intel Xeon).", "r²SCAN single point of a reference in our DFT code (1 atoms): 5 s on 8 vCPUs (Intel Xeon).", "G₀W₀ of the host in our DFT code (2 atoms): 8 s on 16 vCPUs (AMD EPYC).", "G₀W₀ of a doped supercell in our DFT code, 2 runs (129 atoms): 95 to 98 s each on 16 vCPUs (AMD EPYC)."]}